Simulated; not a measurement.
{"material": "amorphous B₀.₆Al₀.₄O₁.₅ on Si", "family": "amorphous insulators on silicon, germanium and other cubic channels", "design": {"channel": "Si", "host": "B", "guest": "Al", "share": 0.4, "nitrogen": 0}, "what": "one periodic stack of amorphous B₀.₆Al₀.₄O₁.₅ and Si(001), with two interfaces", "formula": "Al23B35O103Si88", "method": "A stack is periodic, with two abrupt interfaces on Si(001), and has no native oxide, interlayer, hydrogen or fixed charge. The insulator has just enough extra anions to take the electrons of the faces' cut bonds. The insulator was melted and quenched between the faces by the learned potential PET-MAD, with every mass set to 25 u, under restraints that keep the channel whole, its back bonds free of anions, the anions apart and the film unpolarised. Then r²SCAN relaxed it for up to about eight steps at one k-point, with the channel's inner planes held, and lined up the two sides by the potentials at their atoms. The insulator's edges are medians over 6 cells of the glass alone, which PET-MAD quenched and r²SCAN relaxed. They are from PBE0 with 1/ε∞ of exact exchange, in one snapshot of PET-MAD's zero-point and 300 K vibrations. The channel's edges are HSE06's at r²SCAN's lattice, with the valence edge raised as spin–orbit coupling raises r²SCAN's. The code is our DFT code, but for the channel's lattice and spin–orbit shift and the glass's ε∞, which are VASP's.", "check_against_measurements": {"summary": "This method failed its check, against internal photoemission from one group on 12 channels and photoemission from seven groups on silicon. Between channels, a change in the insulator's conduction edge over the channel's valence edge was 0.68 eV off (root mean square), where 0.5 was allowed and predicting no change gives 0.70. A change of insulator was 0.69 eV off for electrons, against 0.64, and 0.87 for holes, against 0.92. Without silica, both were about twice as far off as predicting no change. Against internal photoemission, the conduction edges of insulators other than silica lay 0.5 eV too low on silicon, on average, and 0.5 eV too high on germanium. Barriers for holes were 0.7 eV too high on average, and Al₂O₃'s and HfO₂'s on silicon 0.9 to 2.3 eV too high. Nine of the alloy channels weren't compared, SiGe among them. The channel's gap, which the barrier for electrons subtracts, is unchecked, as are the density, the permittivity and the bonds.", "properties": {}}, "caveats": ["The potential feels no long-range field, and it sets where the ions near the interface end up, and so the interface's dipole. Melting eight pairs again in r²SCAN moved their mean barriers by up to 0.7 eV, and the standard errors leave that out.", "A stack has a gap if r²SCAN gives it over 0.3 eV at its one k-point. The others are averaged in, and the mean is unsound if they are the majority.", "By our own rule, a cell is partly crystallised if its cations' strongest Bragg peak is over half a perfect crystal's. Glassy ones have 0.15 to 0.4 of it, and some lie between.", "The hybrid's gaps of these glasses can miss those of real films by about 2 eV either way. Silica's is 9.9 eV against a measured 8.9 (Afanas'ev and Stesmans, 2000)."], "this_stack": {"electron_barrier_ev": 2.187, "hole_barrier_ev": 5.516, "r2scan_gap_at_one_k_point_ev": 1.308}, "mean_of_all_stacks": {"electron_barrier_ev": 2.439, "hole_barrier_ev": 5.264, "percent_with_a_gap": 90.0}, "partly_crystallised": false, "strongest_bragg_peak_of_the_cations": 0.169, "mean_atom_of_the_channel_faces": {"bonds_to_insulator_anions": 2.0, "bonds_to_insulator_cations": 0.0, "bonds_along_the_face": 0.0, "share_with_under_four_bonds": 0.0}, "largest_force_left_ev_angstrom": 0.053, "quench_ps": 13.8, "structure_from_learned_potential": {"lattice_angstrom": [[10.88, 0.0, 0.0], [0.0, 10.88, 0.0], [0.0, 0.0, 32.457]], "sites_fractional": [["Si", 0.0243, 0.0275, 0.4204], ["Si", 0.2328, 0.2297, 0.4158], ["Si", 0.0424, 0.5297, 0.4201], ["Si", 0.2373, 0.7519, 0.4181], ["Si", 0.5244, 0.0216, 0.4155], ["Si", 0.723, 0.2324, 0.4166], ["Si", 0.517, 0.5215, 0.4178], ["Si", 0.725, 0.7241, 0.4203], ["Si", 0.1297, 0.379, 0.3763], ["Si", 0.3772, 0.1248, 0.3754], ["Si", 0.124, 0.8847, 0.3765], ["Si", 0.3768, 0.6342, 0.3777], ["Si", 0.6201, 0.3764, 0.3759], ["Si", 0.8765, 0.1284, 0.3787], ["Si", 0.631, 0.8732, 0.377], ["Si", 0.8769, 0.6206, 0.3811], ["Si", 0.9992, 0.254, 0.3358], ["Si", 0.252, 0.0006, 0.3341], ["Si", 0.9977, 0.7508, 0.337], ["Si", 0.2554, 0.5039, 0.3353], ["Si", 0.498, 0.2524, 0.3341], ["Si", 0.7553, 0.0004, 0.3358], ["Si", 0.5016, 0.7542, 0.335], ["Si", 0.7535, 0.4992, 0.3362], ["Si", 0.125, 0.125, 0.2933], ["Si", 0.375, 0.375, 0.2933], ["Si", 0.125, 0.625, 0.2933], ["Si", 0.375, 0.875, 0.2933], ["Si", 0.625, 0.125, 0.2933], ["Si", 0.875, 0.375, 0.2933], ["Si", 0.625, 0.625, 0.2933], ["Si", 0.875, 0.875, 0.2933], ["Si", 0.0, 0.0, 0.2514], ["Si", 0.25, 0.25, 0.2514], ["Si", 0.0, 0.5, 0.2514], ["Si", 0.25, 0.75, 0.2514], ["Si", 0.5, 0.0, 0.2514], ["Si", 0.75, 0.25, 0.2514], ["Si", 0.5, 0.5, 0.2514], ["Si", 0.75, 0.75, 0.2514], ["Si", 0.125, 0.375, 0.2095], ["Si", 0.375, 0.125, 0.2095], ["Si", 0.125, 0.875, 0.2095], ["Si", 0.375, 0.625, 0.2095], ["Si", 0.625, 0.375, 0.2095], ["Si", 0.875, 0.125, 0.2095], ["Si", 0.625, 0.875, 0.2095], ["Si", 0.875, 0.625, 0.2095], ["Si", 0.0, 0.25, 0.1676], ["Si", 0.25, 0.0, 0.1676], ["Si", 0.0, 0.75, 0.1676], ["Si", 0.25, 0.5, 0.1676], ["Si", 0.5, 0.25, 0.1676], ["Si", 0.75, 0.0, 0.1676], ["Si", 0.5, 0.75, 0.1676], ["Si", 0.75, 0.5, 0.1676], ["Si", 0.125, 0.125, 0.1257], ["Si", 0.375, 0.375, 0.1257], ["Si", 0.125, 0.625, 0.1257], ["Si", 0.375, 0.875, 0.1257], ["Si", 0.625, 0.125, 0.1257], ["Si", 0.875, 0.375, 0.1257], ["Si", 0.625, 0.625, 0.1257], ["Si", 0.875, 0.875, 0.1257], ["Si", 0.0008, 0.999, 0.082], ["Si", 0.2499, 0.2475, 0.085], ["Si", 0.0, 0.4992, 0.0848], ["Si", 0.249, 0.7517, 0.0845], ["Si", 0.5005, 0.9982, 0.0824], ["Si", 0.7497, 0.2448, 0.0823], ["Si", 0.4978, 0.5021, 0.084], ["Si", 0.7506, 0.7498, 0.0802], ["Si", 0.11, 0.358, 0.0448], ["Si", 0.3809, 0.1334, 0.0428], ["Si", 0.1418, 0.8855, 0.0415], ["Si", 0.3539, 0.6113, 0.0435], ["Si", 0.6295, 0.3829, 0.0431], ["Si", 0.8638, 0.1067, 0.038], ["Si", 0.6065, 0.8628, 0.037], ["Si", 0.8938, 0.6294, 0.0401], ["Si", 0.9648, 0.2627, 0.0004], ["Si", 0.2557, 0.0267, 0.9971], ["Si", 0.0437, 0.7453, 0.9989], ["Si", 0.246, 0.4588, 0.0027], ["Si", 0.482, 0.2833, 0.0027], ["Si", 0.7194, 0.9912, 0.9922], ["Si", 0.4698, 0.725, 0.9982], ["Si", 0.7769, 0.4858, 0.0023], ["O", 0.6063, 0.6326, 0.819], ["O", 0.4678, 0.3378, 0.7006], ["O", 0.0478, 0.1136, 0.6283], ["O", 0.3286, 0.8073, 0.5657], ["Al", 0.6074, 0.4594, 0.8175], ["Al", 0.0328, 0.2827, 0.741], ["B", 0.0493, 0.1129, 0.9497], ["O", 0.8271, 0.7879, 0.6923], ["Al", 0.3695, 0.897, 0.9203], ["B", 0.6918, 0.1664, 0.5839], ["O", 0.8763, 0.2404, 0.5126], ["B", 0.1129, 0.8602, 0.7078], ["O", 0.4201, 0.7467, 0.8343], ["O", 0.5174, 0.2637, 0.9536], ["O", 0.8607, 0.6451, 0.8496], ["B", 0.1273, 0.4873, 0.496], ["O", 0.6493, 0.8382, 0.8407], ["O", 0.8556, 0.8317, 0.8857], ["B", 0.8195, 0.3234, 0.8427], ["O", 0.1162, 0.6859, 0.5789], ["O", 0.7516, 0.9317, 0.945], ["O", 0.1312, 0.1295, 0.4326], ["B", 0.4728, 0.884, 0.682], ["Al", 0.6764, 0.8355, 0.8982], ["O", 0.8739, 0.6067, 0.7516], ["B", 0.4731, 0.6408, 0.827], ["O", 0.9404, 0.3252, 0.5764], ["B", 0.6154, 0.7258, 0.5686], ["O", 0.0416, 0.7167, 0.8837], ["O", 0.1253, 0.3899, 0.6469], ["Al", 0.8937, 0.8542, 0.4887], ["O", 0.3298, 0.1354, 0.7436], ["O", 0.9305, 0.857, 0.7717], ["O", 0.2223, 0.8049, 0.9133], ["O", 0.6668, 0.6842, 0.9128], ["B", 0.767, 0.2036, 0.6789], ["O", 0.239, 0.015, 0.8038], ["O", 0.9206, 0.8062, 0.6256], ["O", 0.6951, 0.6545, 0.5478], ["O", 0.1427, 0.8743, 0.8487], ["B", 0.0639, 0.5741, 0.5686], ["O", 0.6413, 0.3909, 0.7686], ["B", 0.1808, 0.4325, 0.6818], ["O", 0.7806, 0.4478, 0.8389], ["B", 0.3604, 0.9083, 0.4766], ["O", 0.6239, 0.0907, 0.6063], ["O", 0.7727, 0.4335, 0.5146], ["O", 0.2504, 0.4851, 0.4867], ["O", 0.9554, 0.0314, 0.8217], ["O", 0.6951, 0.7757, 0.772], ["O", 0.6329, 0.1085, 0.9807], ["O", 0.4466, 0.4608, 0.4578], ["B", 0.9126, 0.8222, 0.6657], ["O", 0.5402, 0.4587, 0.5695], ["O", 0.7798, 0.2834, 0.6457], ["Al", 0.9091, 0.9103, 0.9308], ["O", 0.1893, 0.4483, 0.9563], ["O", 0.5225, 0.8923, 0.9011], ["B", 0.3513, 0.921, 0.5545], ["Al", 0.8276, 0.7529, 0.7439], ["O", 0.3019, 0.2964, 0.4546], ["O", 0.9844, 0.2199, 0.9523], ["O", 0.195, 0.145, 0.5782], ["O", 0.7773, 0.3151, 0.4538], ["O", 0.1367, 0.1039, 0.9802], ["O", 0.3365, 0.9599, 0.8666], ["B", 0.5273, 0.3276, 0.5749], ["Al", 0.1367, 0.232, 0.6559], ["O", 0.524, 0.666, 0.5924], ["O", 0.2585, 0.7277, 0.6491], ["Al", 0.485, 0.9024, 0.8449], ["O", 0.9341, 0.8037, 0.5347], ["O", 0.2097, 0.3366, 0.7103], ["O", 0.4021, 0.0051, 0.5847], ["O", 0.9713, 0.5372, 0.5939], ["Al", 0.3384, 0.1525, 0.6006], ["B", 0.2547, 0.7034, 0.9448], ["O", 0.3476, 0.9607, 0.5145], ["O", 0.3389, 0.0067, 0.9568], ["O", 0.8877, 0.2263, 0.7684], ["B", 0.6035, 0.1754, 0.946], ["O", 0.1309, 0.6497, 0.4293], ["B", 0.111, 0.0652, 0.5936], ["Al", 0.2605, 0.1769, 0.7917], ["B", 0.2582, 0.4844, 0.9226], ["B", 0.6594, 0.7523, 0.8099], ["O", 0.6408, 0.2756, 0.5677], ["O", 0.4236, 0.2759, 0.5844], ["O", 0.0092, 0.9092, 0.6845], ["O", 0.3719, 0.7712, 0.9613], ["O", 0.0944, 0.9506, 0.581], ["O", 0.6148, 0.1126, 0.7685], ["O", 0.4345, 0.5208, 0.8226], ["Al", 0.3842, 0.3864, 0.8515], ["O", 0.109, 0.2268, 0.7865], ["O", 0.6756, 0.4651, 0.671], ["O", 0.2157, 0.5484, 0.6896], ["B", 0.945, 0.9422, 0.7972], ["Al", 0.9663, 0.0637, 0.673], ["B", 0.2395, 0.9516, 0.8405], ["O", 0.4539, 0.9532, 0.4529], ["O", 0.7795, 0.4568, 0.6044], ["B", 0.1371, 0.7983, 0.8822], ["B", 0.9209, 0.7302, 0.8726], ["O", 0.2954, 0.177, 0.6543], ["O", 0.1221, 0.7351, 0.7058], ["O", 0.869, 0.3732, 0.9935], ["Al", 0.274, 0.6938, 0.5974], ["O", 0.1616, 0.6842, 0.9747], ["O", 0.7343, 0.2384, 0.8284], ["B", 0.3322, 0.4134, 0.4662], ["O", 0.3725, 0.3819, 0.9984], ["Al", 0.9734, 0.1904, 0.8133], ["O", 0.5725, 0.636, 0.9775], ["Al", 0.6101, 0.3831, 0.713], ["B", 0.7403, 0.4033, 0.6435], ["B", 0.6594, 0.6188, 0.9472], ["O", 0.7808, 0.7865, 0.4608], ["O", 0.6157, 0.8495, 0.567], ["O", 0.9315, 0.2883, 0.8533], ["O", 0.0941, 0.5083, 0.5352], ["O", 0.285, 0.8173, 0.4612], ["B", 0.5461, 0.0517, 0.7951], ["O", 0.8125, 0.0891, 0.6775], ["B", 0.9492, 0.5159, 0.7624], ["Al", 0.5537, 0.9515, 0.6009], ["O", 0.9524, 0.8053, 0.9663], ["Al", 0.6059, 0.2031, 0.8612], ["O", 0.6245, 0.1253, 0.4319], ["O", 0.0359, 0.4711, 0.4669], ["O", 0.9972, 0.4355, 0.7358], ["Al", 0.7222, 0.2336, 0.7687], ["O", 0.6208, 0.6209, 0.4334], ["O", 0.7426, 0.5278, 0.9552], ["O", 0.0165, 0.0231, 0.9231], ["Al", 0.3457, 0.2447, 0.7033], ["O", 0.5355, 0.8836, 0.6496], ["O", 0.7118, 0.2525, 0.7129], ["O", 0.2893, 0.4064, 0.8925], ["O", 0.5479, 0.3543, 0.8565], ["O", 0.2968, 0.6038, 0.9213], ["Al", 0.3263, 0.9712, 0.7528], ["O", 0.969, 0.5005, 0.8057], ["O", 0.6537, 0.1578, 0.909], ["O", 0.8129, 0.1451, 0.5739], ["Al", 0.0074, 0.8181, 0.5807], ["B", 0.4627, 0.5598, 0.5838], ["O", 0.1821, 0.9356, 0.7293], ["O", 0.3464, 0.2655, 0.8216], ["B", 0.8094, 0.3328, 0.494], ["O", 0.3424, 0.5505, 0.5868], ["O", 0.0415, 0.1821, 0.6989], ["B", 0.9052, 0.4337, 0.5917], ["B", 0.2002, 0.6697, 0.6803], ["O", 0.4114, 0.888, 0.7141], ["O", 0.9709, 0.964, 0.4614], ["B", 0.879, 0.5345, 0.8315], ["Al", 0.6992, 0.4998, 0.5553], ["O", 0.4638, 0.9552, 0.788], ["B", 0.8772, 0.2363, 0.5546], ["O", 0.551, 0.0688, 0.8379]]}, "structure_after_r2scan": {"lattice_angstrom": [[10.88, 0.0, 0.0], [0.0, 10.88, 0.0], [0.0, 0.0, 32.457]], "sites_fractional": [["Si", 0.0256, 0.0275, 0.4201], ["Si", 0.2325, 0.2295, 0.4159], ["Si", 0.0409, 0.5319, 0.4193], ["Si", 0.2356, 0.7518, 0.4171], ["Si", 0.5223, 0.0218, 0.416], ["Si", 0.7204, 0.2316, 0.4169], ["Si", 0.5158, 0.523, 0.4177], ["Si", 0.7244, 0.7232, 0.4203], ["Si", 0.1296, 0.3797, 0.3768], ["Si", 0.3762, 0.1248, 0.3756], ["Si", 0.1234, 0.8852, 0.376], ["Si", 0.3761, 0.6343, 0.3777], ["Si", 0.6191, 0.3767, 0.3764], ["Si", 0.8758, 0.129, 0.3796], ["Si", 0.6293, 0.8734, 0.3779], ["Si", 0.8755, 0.621, 0.3809], ["Si", 0.999, 0.2535, 0.336], ["Si", 0.2522, 0.0007, 0.3338], ["Si", 0.9976, 0.7503, 0.3366], ["Si", 0.2551, 0.5034, 0.3351], ["Si", 0.498, 0.252, 0.3341], ["Si", 0.7546, 0.0004, 0.3361], ["Si", 0.5016, 0.7543, 0.3349], ["Si", 0.7525, 0.4986, 0.336], ["Si", 0.125, 0.125, 0.2933], ["Si", 0.375, 0.375, 0.2933], ["Si", 0.125, 0.625, 0.2933], ["Si", 0.375, 0.875, 0.2933], ["Si", 0.625, 0.125, 0.2933], ["Si", 0.875, 0.375, 0.2933], ["Si", 0.625, 0.625, 0.2933], ["Si", 0.875, 0.875, 0.2933], ["Si", 0.0, 0.0, 0.2514], ["Si", 0.25, 0.25, 0.2514], ["Si", 0.0, 0.5, 0.2514], ["Si", 0.25, 0.75, 0.2514], ["Si", 0.5, 0.0, 0.2514], ["Si", 0.75, 0.25, 0.2514], ["Si", 0.5, 0.5, 0.2514], ["Si", 0.75, 0.75, 0.2514], ["Si", 0.125, 0.375, 0.2095], ["Si", 0.375, 0.125, 0.2095], ["Si", 0.125, 0.875, 0.2095], ["Si", 0.375, 0.625, 0.2095], ["Si", 0.625, 0.375, 0.2095], ["Si", 0.875, 0.125, 0.2095], ["Si", 0.625, 0.875, 0.2095], ["Si", 0.875, 0.625, 0.2095], ["Si", 0.0, 0.25, 0.1676], ["Si", 0.25, 0.0, 0.1676], ["Si", 0.0, 0.75, 0.1676], ["Si", 0.25, 0.5, 0.1676], ["Si", 0.5, 0.25, 0.1676], ["Si", 0.75, 0.0, 0.1676], ["Si", 0.5, 0.75, 0.1676], ["Si", 0.75, 0.5, 0.1676], ["Si", 0.125, 0.125, 0.1257], ["Si", 0.375, 0.375, 0.1257], ["Si", 0.125, 0.625, 0.1257], ["Si", 0.375, 0.875, 0.1257], ["Si", 0.625, 0.125, 0.1257], ["Si", 0.875, 0.375, 0.1257], ["Si", 0.625, 0.625, 0.1257], ["Si", 0.875, 0.875, 0.1257], ["Si", 0.0022, 0.9986, 0.0825], ["Si", 0.25, 0.248, 0.0854], ["Si", 0.0002, 0.499, 0.085], ["Si", 0.2495, 0.7513, 0.0849], ["Si", 0.5011, 0.9985, 0.0828], ["Si", 0.7502, 0.2443, 0.0825], ["Si", 0.4986, 0.5012, 0.0845], ["Si", 0.7518, 0.7492, 0.0806], ["Si", 0.1103, 0.3581, 0.0449], ["Si", 0.3832, 0.1354, 0.0434], ["Si", 0.1434, 0.8862, 0.042], ["Si", 0.3542, 0.6103, 0.0442], ["Si", 0.6312, 0.3833, 0.0432], ["Si", 0.8664, 0.1064, 0.0384], ["Si", 0.6074, 0.8623, 0.0375], ["Si", 0.8951, 0.6302, 0.0402], ["Si", 0.9651, 0.2631, 0.0013], ["Si", 0.2569, 0.0283, 0.9991], ["Si", 0.0459, 0.7456, 0.0003], ["Si", 0.2477, 0.4588, 0.0039], ["Si", 0.4834, 0.2854, 0.0034], ["Si", 0.7208, 0.9927, 0.9941], ["Si", 0.4721, 0.7238, 0.9999], ["Si", 0.7794, 0.4861, 0.0032], ["O", 0.6118, 0.6399, 0.8185], ["O", 0.4556, 0.3418, 0.7017], ["O", 0.024, 0.0922, 0.6268], ["O", 0.3314, 0.8017, 0.5661], ["Al", 0.6107, 0.4644, 0.8173], ["Al", 0.0454, 0.2895, 0.736], ["B", 0.0514, 0.1132, 0.951], ["O", 0.8337, 0.7806, 0.6928], ["Al", 0.3727, 0.8988, 0.9233], ["B", 0.68, 0.1613, 0.5871], ["O", 0.8628, 0.2315, 0.5152], ["B", 0.1117, 0.8608, 0.7121], ["O", 0.4253, 0.7521, 0.8361], ["O", 0.5211, 0.2649, 0.9542], ["O", 0.8657, 0.6458, 0.8509], ["B", 0.1236, 0.4849, 0.4951], ["O", 0.652, 0.8439, 0.8428], ["O", 0.858, 0.8331, 0.8871], ["B", 0.8264, 0.3258, 0.8396], ["O", 0.1133, 0.68, 0.5785], ["O", 0.7539, 0.9323, 0.9467], ["O", 0.1313, 0.1299, 0.4336], ["B", 0.4555, 0.8785, 0.6863], ["Al", 0.6788, 0.8379, 0.901], ["O", 0.8455, 0.5928, 0.7511], ["B", 0.4794, 0.6475, 0.828], ["O", 0.9336, 0.314, 0.5787], ["B", 0.6132, 0.7231, 0.5734], ["O", 0.0449, 0.7198, 0.8848], ["O", 0.1302, 0.3789, 0.6456], ["Al", 0.8964, 0.8522, 0.4877], ["O", 0.3274, 0.1354, 0.7445], ["O", 0.9432, 0.8333, 0.7733], ["O", 0.2254, 0.8066, 0.915], ["O", 0.6662, 0.6858, 0.9138], ["B", 0.7615, 0.2021, 0.6808], ["O", 0.2402, 0.0253, 0.8077], ["O", 0.9353, 0.8094, 0.6273], ["O", 0.6935, 0.6538, 0.5523], ["O", 0.145, 0.8804, 0.8511], ["B", 0.0617, 0.5669, 0.5681], ["O", 0.6379, 0.392, 0.7684], ["B", 0.1768, 0.4287, 0.6807], ["O", 0.7861, 0.4501, 0.8367], ["B", 0.3571, 0.9098, 0.4762], ["O", 0.61, 0.0895, 0.6108], ["O", 0.7693, 0.4282, 0.5176], ["O", 0.2462, 0.4816, 0.4863], ["O", 0.9567, 0.0272, 0.815], ["O", 0.7002, 0.7901, 0.7735], ["O", 0.6374, 0.1109, 0.9814], ["O", 0.444, 0.4633, 0.4579], ["B", 0.9198, 0.8206, 0.6674], ["O", 0.5364, 0.4566, 0.5714], ["O", 0.7833, 0.2822, 0.6481], ["Al", 0.9114, 0.9109, 0.9327], ["O", 0.1918, 0.449, 0.957], ["O", 0.5253, 0.8962, 0.9034], ["B", 0.3446, 0.9165, 0.5542], ["Al", 0.8256, 0.7463, 0.7446], ["O", 0.3039, 0.2939, 0.4551], ["O", 0.987, 0.2205, 0.953], ["O", 0.182, 0.1555, 0.589], ["O", 0.7697, 0.3132, 0.4558], ["O", 0.1373, 0.1038, 0.9818], ["O", 0.3392, 0.9643, 0.8695], ["B", 0.5199, 0.3261, 0.5763], ["Al", 0.1312, 0.2186, 0.6451], ["O", 0.5206, 0.6616, 0.5964], ["O", 0.253, 0.7312, 0.6488], ["Al", 0.488, 0.9076, 0.848], ["O", 0.9313, 0.8099, 0.5355], ["O", 0.2039, 0.3448, 0.7133], ["O", 0.3918, 0.0029, 0.5853], ["O", 0.9709, 0.5276, 0.5942], ["Al", 0.3384, 0.1498, 0.6031], ["B", 0.2576, 0.7041, 0.9466], ["O", 0.3379, 0.9588, 0.5152], ["O", 0.3405, 0.0095, 0.9587], ["O", 0.8847, 0.2265, 0.7638], ["B", 0.6098, 0.1793, 0.947], ["O", 0.1297, 0.651, 0.4303], ["B", 0.1031, 0.0558, 0.5953], ["Al", 0.2597, 0.1843, 0.7923], ["B", 0.2623, 0.4857, 0.9238], ["B", 0.6633, 0.7615, 0.8111], ["O", 0.6319, 0.271, 0.5709], ["O", 0.4141, 0.2765, 0.5851], ["O", 0.0091, 0.9104, 0.6887], ["O", 0.3745, 0.7725, 0.963], ["O", 0.1094, 0.9456, 0.5788], ["O", 0.613, 0.1139, 0.7699], ["O", 0.4413, 0.5275, 0.8237], ["Al", 0.3891, 0.3925, 0.8522], ["O", 0.1085, 0.2274, 0.7826], ["O", 0.6668, 0.4602, 0.6704], ["O", 0.2033, 0.5483, 0.6862], ["B", 0.9539, 0.9288, 0.7947], ["Al", 0.9606, 0.0625, 0.6757], ["B", 0.2414, 0.9587, 0.8439], ["O", 0.4538, 0.9592, 0.4556], ["O", 0.7771, 0.4523, 0.6054], ["B", 0.1399, 0.8016, 0.8842], ["B", 0.9242, 0.7327, 0.874], ["O", 0.2929, 0.172, 0.6562], ["O", 0.1247, 0.7366, 0.7076], ["O", 0.8692, 0.3727, 0.9931], ["Al", 0.2705, 0.691, 0.5974], ["O", 0.1644, 0.6842, 0.9761], ["O", 0.7385, 0.2402, 0.8274], ["B", 0.3309, 0.4126, 0.4657], ["O", 0.3753, 0.3845, 0.9976], ["Al", 0.9715, 0.1876, 0.8074], ["O", 0.5707, 0.633, 0.9779], ["Al", 0.5998, 0.3833, 0.7135], ["B", 0.7377, 0.3997, 0.6444], ["B", 0.6595, 0.6185, 0.948], ["O", 0.7825, 0.7826, 0.4614], ["O", 0.6131, 0.8467, 0.5735], ["O", 0.9396, 0.2896, 0.8476], ["O", 0.0922, 0.501, 0.5354], ["O", 0.284, 0.8195, 0.4601], ["B", 0.5453, 0.056, 0.7973], ["O", 0.8075, 0.0879, 0.6814], ["B", 0.9365, 0.5133, 0.7602], ["Al", 0.5411, 0.9492, 0.6043], ["O", 0.955, 0.8022, 0.9665], ["Al", 0.6142, 0.2082, 0.8625], ["O", 0.6224, 0.1251, 0.4331], ["O", 0.0302, 0.4748, 0.467], ["O", 0.9876, 0.4367, 0.7331], ["Al", 0.7201, 0.2344, 0.7679], ["O", 0.6195, 0.6211, 0.4345], ["O", 0.7445, 0.5296, 0.9561], ["O", 0.0195, 0.0225, 0.9244], ["Al", 0.3351, 0.2457, 0.7043], ["O", 0.5143, 0.8872, 0.6534], ["O", 0.6952, 0.2493, 0.7125], ["O", 0.2966, 0.4085, 0.8937], ["O", 0.5528, 0.3575, 0.8559], ["O", 0.3, 0.6055, 0.9227], ["Al", 0.3229, 0.9732, 0.757], ["O", 0.9706, 0.5122, 0.8026], ["O", 0.6642, 0.1656, 0.9101], ["O", 0.7997, 0.1381, 0.5771], ["Al", 0.011, 0.8167, 0.58], ["B", 0.4594, 0.5565, 0.5865], ["O", 0.1758, 0.9347, 0.7359], ["O", 0.3444, 0.2801, 0.8197], ["B", 0.8014, 0.3272, 0.4958], ["O", 0.3391, 0.5466, 0.5894], ["O", 0.0468, 0.1844, 0.6942], ["B", 0.9018, 0.4258, 0.5922], ["B", 0.1947, 0.6712, 0.6796], ["O", 0.4003, 0.8746, 0.7198], ["O", 0.9749, 0.9621, 0.4615], ["B", 0.8828, 0.5401, 0.8301], ["Al", 0.6957, 0.4986, 0.5568], ["O", 0.4622, 0.9599, 0.7909], ["B", 0.8653, 0.2275, 0.5568], ["O", 0.5524, 0.075, 0.84]]}, "definitions": "The barrier for holes is the channel's valence edge less the insulator's, and that for electrons is the insulator's conduction edge less the channel's. By our own rule, the glass's valence edge passes over one filled level for every 20 anions, which in oxides usually puts it 0.2 to 0.7 eV under the highest, and with nitrogen can put it further. Its conduction edge passes over up to as many empty levels that are spread over fewer than ten atoms.", "run_times": ["r²SCAN and HSE06 on the channel's crystal in our DFT code (8 atoms): 26 s on 16 vCPUs (Intel Xeon).", "melt, quench and vibrations of the glass with PET-MAD, 6 runs (125 atoms): 2,730 to 4,845 s each on 4 vCPUs (AMD EPYC).", "r²SCAN relaxation of the glass in our DFT code, 6 runs (125 atoms): 120 to 436 s each on 16 vCPUs (AMD EPYC, Intel Xeon).", "levels of the glass in our DFT code, once with HSE06 and twice with dielectric-dependent PBE0, 6 runs (125 atoms): 251 to 324 s each on 16 vCPUs (AMD EPYC, Intel Xeon).", "melt and quench of the insulator on the channel with PET-MAD, 10 runs (249 atoms): 759 to 1,491 s each on 16 vCPUs (AMD EPYC, Intel Xeon).", "r²SCAN relaxation of the stack in our DFT code, 10 runs (249 atoms): 103 to 254 s each on 16 vCPUs (AMD EPYC, Intel Xeon)."]}